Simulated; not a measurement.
{"step": "Mo((CH3)3CN)(N(CH3)2)2* → Mo((CH3)3CN)(N(CH3)2)* + N(CH3)2*", "face": "Mo₃Si(110)", "about": "Part of a network of reactions for the thermal atomic layer deposition of Mo3Si on itself. The slab was cut from the crystal at rev-vdW-DF2's lattice (a = 4.891 Å), and is 6.7 Å thick, with its lowest 44% of atoms held and Si outermost. In rev-vdW-DF2 it had the lowest surface energy of 15 endings of 5 low-index faces that aren't polar, each in its smallest cell, at chemical potentials midway between those of the film's equilibria with its two neighbouring solids. In rev-vdW-DF2's tests of this slab with Cl, CO and an adatom, a finer k-mesh than the energies' moved an energy of adsorption by up to 0.008 eV (0.5%), a wider cell (where the site was the same) by 0.005 eV (0.3%), and more held layers by 0.05 eV (3.1%), where the percentages are of those energies' mean size.", "method": "Plane-wave PAW DFT in our DFT code. rev-vdW-DF2 made the structures and vibrations, from starts that learned potentials proposed, and r²SCAN+rVV10, optB88-vdW and RPBE are single points on those structures. optB88-vdW is close kin to rev-vdW-DF2, so their agreement shows little, and RPBE has no dispersion, so it binds large fragments too weakly. A star marks what is adsorbed. Each fragment is alone in its cell on a clean face, where a film that grows is crowded and rough. Energies are electronic, with no zero-point energy unless they say so. The slab is Mo72Si36, with its lowest 48 atoms held, in a cell of 2.03 nm² by 25 Å, with a dipole correction. Its k-mesh is 2×2 shifted for structures and 2×2 shifted for energies, which are extrapolated from a Gaussian smearing of 0.2 eV. Each energy had a search for lower electronic states. rev-vdW-DF2's also tested for a magnet, and the other methods have spin only where it found one. Wavenumbers are with the slab held still, so by the reduced mass the stretch of a bond to one of its atoms is too low, by up to about half where that atom is much the lighter. Reactants and products are each at their lowest found, and apart, from runs that aren't among those timed here. Atoms count as bonded within 1.22 times the sum of their covalent radii plus 0.1 Å, and hollows of different stacking aren't told apart.", "search": "The learned potential PET-MAD began 18 scans and 40 guesses with the bonds half made, and refined the lowest, which it also tried at 24 other places. Another learned potential climbed from 32 copies of the lowest tops. A saddle from a separate search was tried too. DFT tried 4 of the lowest paths, and a lower one may exist. Moves between sites and conformers are taken to be faster than the step. One calculator jumped between all these structures, which is the likely cause of any warning on its trajectory's energy.", "known_errors": ["Against 15 barriers of small molecules on Ru, Rh, Ir and NiAl, derived from measurements (three are those of functionals that match molecular beams, one of them RPBE), the mean absolute error was 0.41 eV (46% of the mean size) in rev-vdW-DF2, 0.50 (55%) in r²SCAN+rVV10, 0.35 (39%) in optB88-vdW and 0.16 (18%) in RPBE. On average rev-vdW-DF2 put the 7 from the gas 0.56 eV (77%) too low, the 5 splittings on the surface 0.29 eV (31%) too low and the 3 recombinations 0.28 eV (22%) too high. In rev-vdW-DF2, 29 differences between them of over 0.2 eV (0.87 on average) were 58% off, and 86% had the right sign. So rev-vdW-DF2 missed our pass mark (0.2 eV and 25%, with differences under 50% off and 85% right in sign). RPBE met it. Trends between faces are barely tested. No measured case had a halogen, a precursor or a large ligand, or was on Mo or a silicide.", "In all 26 whole reactions that were checked against tabulated enthalpies (of metal halides, carbonyls and RuO₄), all four methods put the way from the gaseous precursor to the film too far uphill, by a mean 1.6 to 1.9 eV a molecule (47% to 57% of the mean size). Their spread doesn't show this error, and how it's shared among the steps is unknown.", "A random 162 steps were searched again on PET-MAD alone, about three times as hard and from another seed. In rev-vdW-DF2 its top was over 0.1 eV lower (about 14% of a typical barrier) in 24, and that much higher in 11. Only 10 of the lower ones were converged saddles that lead to the products, and those were at most 0.5 eV lower.", "As a test of the program alone, VASP made r²SCAN+rVV10 single points on the same structures for 1099 steps of smaller fragments without spin. Its barriers differed from our DFT code's by a mean 0.004 eV (0.6% of their mean size), and by at most 0.03."], "outcome": "The top is a saddle that was converged on DFT's forces, with a negative curvature along its mode. DFT relaxations from its two sides gave the structures before and after it. Those could stop at 0.05 eV/Å, so either may be a shelf and no true minimum.", "top_above_the_reactants_eV": {"rev-vdW-DF2": 0.36, "r²SCAN+rVV10": 0.4, "optB88-vdW": 0.38, "RPBE": 0.59, "range": "0.23 eV, 53% of their mean size (0.04 eV without RPBE)"}, "reaction_energy_eV": {"rev-vdW-DF2": -0.63, "r²SCAN+rVV10": -0.59, "optB88-vdW": -0.58, "RPBE": -0.52, "range": "0.11 eV, 19% of their mean size (0.05 eV without RPBE)", "signs": "agree"}, "rates": {"about": "By transition-state theory, at kT/h over the highest in free energy of the top and the two sides, with no tunnelling, diffusion or count of equivalent paths. Where two fragments meet, a constant is per site, and is to be multiplied by both coverages. The adsorbate's atoms vibrate harmonically on a rigid slab, with imaginary modes and those under 50 cm⁻¹ raised to that, which understates the entropy of what is loosely bound.", "°C": [200, 300, 400], "forward": {"rev-vdW-DF2_zero_point_change_to_the_top_eV": -0.08, "rev-vdW-DF2_prefactor_over_the_top_at_300_°C_per_s": "6.4e+12", "log10_rate_constant_per_s": {"rev-vdW-DF2": [9.8, 10.3, 10.7], "r²SCAN+rVV10": [9.3, 9.9, 10.4], "optB88-vdW": [9.5, 10.1, 10.6], "RPBE": [7.3, 8.3, 9.0], "range": [2.5, 2.0, 1.7], "range_without_RPBE": [0.5, 0.4, 0.3]}}, "backward": {"rev-vdW-DF2_zero_point_change_to_the_top_eV": -0.02, "rev-vdW-DF2_prefactor_over_the_top_at_300_°C_per_s": "3.0e+12", "log10_rate_constant_per_s": {"rev-vdW-DF2": [2.2, 4.0, 5.3], "r²SCAN+rVV10": [2.1, 3.9, 5.2], "optB88-vdW": [2.5, 4.2, 5.5], "RPBE": [0.9, 2.9, 4.4], "range": [1.6, 1.3, 1.1], "range_without_RPBE": [0.4, 0.3, 0.3]}}}, "in_rev-vdW-DF2": {"apart": {"Mo((CH3)3CN)(N(CH3)2)2*": "Mo to 3 Mo and 3 Si; N to 1 Si (×2)", "Mo((CH3)3CN)(N(CH3)2)*": "Mo to 3 Mo and 3 Si; N to 1 Si (×2)", "N(CH3)2*": "N to 1 Mo and 1 Si"}, "along_the_path": {"before": {"eV_against_the_top_on_the_structures_mesh": -0.31, "parting_Mo1–N20_Å": 2.46, "bonded": "Mo to 3 Mo and 3 Si; N to 1 Si (×3)"}, "top": {"eV_against_the_top_on_the_structures_mesh": 0.0, "parting_Mo1–N20_Å": 3.37, "bonded": "Mo to 3 Mo and 3 Si; N to 1 Si (×3)"}, "after": {"eV_against_the_top_on_the_structures_mesh": -0.34, "parting_Mo1–N20_Å": 3.85, "bonded": "Mo to 3 Mo and 3 Si; N to 1 Si (×2); N to 1 Mo and 1 Si"}}, "at_the_top": {"bonds_to_the_slab_Å": {"Mo1–Mo(s)": [2.35, 2.93, 3.04], "Mo1–Si(s)": [2.7, 2.76, 2.87], "N15–Si(s)": [1.8], "N20–Si(s)": [1.8], "N29–Si(s)": [1.91]}, "own_bonds_Å": {"C2–C6": 1.53, "C6–C7": 1.54, "C6–C11": 1.53, "Mo1–N15": 1.95, "C6–N15": 1.48, "C16–N20": 1.45, "N20–C21": 1.46, "Mo1–N29": 2.2, "C25–N29": 1.48, "N29–C30": 1.48}, "bader_charge_e": -1.7, "bader_charges_e": {"Mo1": 0.8, "C2": 0.02, "C6": 0.37, "C7": 0.02, "C11": 0.02, "N15": -1.48, "C16": 0.34, "N20": -1.38, "C21": 0.34, "C25": 0.28, "N29": -1.33, "C30": 0.29}, "work_function_eV": {"clean": 4.7, "with_it": 3.83}, "d_band_centre_of_the_bonded_atoms_when_clean_eV": -0.36, "largest_move_of_a_slab_atom_Å": 0.2, "wavenumbers_cm-1": "143i 59 61 76 88 97 115 122 137 158 167 184 188 201 215 221 236 249 259 264 266 273 275 281 289 292 307 356 390 418 455 477 492 499 607 773 882 889 898 912 925 970 1003 1004 1010 1025 1056 1070 1099 1101 1127 1152 1160 1187 1195 1203 1218 1334 1340 1360 1368 1375 1383 1398 1401 1405 1415 1420 1423 1424 1427 1433 1437 1438 1440 1446 1453 1459 2799 2870 2901 2905 2910 2923 2929 2932 2938 2940 2965 2969 2976 2994 3003 3006 3008 3010 3014 3015 3030", "structure_Å": "Mo1 0.00 0.00 1.05; C2 0.43 -1.38 4.14; H3 0.80 -0.35 4.22; H4 -0.64 -1.34 3.88; H5 0.53 -1.85 5.13; C6 1.23 -2.15 3.08; C7 2.73 -2.03 3.41; H8 3.33 -2.60 2.70; H9 2.92 -2.42 4.43; H10 3.05 -0.98 3.37; C11 0.83 -3.63 3.05; H12 1.05 -4.10 4.03; H13 1.40 -4.17 2.28; H14 -0.24 -3.75 2.84; N15 1.00 -1.52 1.77; C16 -2.76 -2.51 2.39; H17 -2.07 -3.10 1.74; H18 -3.67 -3.11 2.55; H19 -2.24 -2.40 3.36; N20 -3.05 -1.22 1.80; C21 -3.76 -0.34 2.72; H22 -4.01 0.62 2.22; H23 -4.71 -0.79 3.05; H24 -3.15 -0.12 3.62; C25 0.87 2.36 2.80; H26 1.84 2.07 2.36; H27 0.89 3.45 3.00; H28 0.73 1.83 3.76; N29 -0.24 2.03 1.87; C30 -1.52 2.40 2.50; H31 -1.68 1.81 3.42; H32 -2.34 2.23 1.80; H33 -1.51 3.47 2.78; Mo(s) -0.41 -1.38 -1.51; Mo(s) -1.24 0.99 -1.54; Mo(s) 1.54 0.63 -0.62; Si(s) 0.06 2.71 0.12; Si(s) 1.75 -1.95 0.19; Si(s) -2.44 -0.75 0.17"}}, "notes": ["Whatever has over nine atoms other than H is in a wider cell than the rest. Each energy is taken against its own cell's clean slab."], "run_times": ["a search for a fragment's poses with the learned potential PET-MAD (141 atoms): 613 s on 16 vCPUs (AMD EPYC).", "a search for a step's saddles with the learned potential PET-MAD (141 atoms): 1,305 s on 16 vCPUs (AMD EPYC).", "rev-vdW-DF2 search for a saddle and its ends in our DFT code, with the learned potential PET-MAD choosing the steps, 3 runs (141 atoms): 780 to 1,250 s each on 16 vCPUs (AMD EPYC).", "rev-vdW-DF2 relaxation of a slab in our DFT code (108 atoms): 55 s on 16 vCPUs (AMD EPYC).", "rev-vdW-DF2 single point on a slab in our DFT code, with a search for lower electronic states, 3 runs (108 to 141 atoms): 33 to 311 s each on 16 vCPUs (AMD EPYC).", "r²SCAN+rVV10 single point on a slab in our DFT code, with a search for lower electronic states, 2 runs (108 to 141 atoms): 122 to 186 s each on 16 vCPUs (AMD EPYC).", "optB88-vdW single point on a slab in our DFT code, with a search for lower electronic states, 2 runs (108 to 141 atoms): 48 to 72 s each on 16 vCPUs (AMD EPYC).", "RPBE single point on a slab in our DFT code, with a search for lower electronic states, 2 runs (108 to 141 atoms): 31 to 62 s each on 16 vCPUs (AMD EPYC).", "searches for saddles and their ends with a learned potential, and not DFT (141 atoms): 49 s on one shared H100.", "rev-vdW-DF2 force constants of an adsorbate by finite differences in our DFT code, 6 runs (141 atoms): 940 to 1,557 s each on 16 vCPUs (AMD EPYC)."]}